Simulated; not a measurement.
{"formula": "Eu3Ir4Ge4", "space_group": "I-43m", "property": "electric field gradients and quadrupole couplings", "method": {"name": "r²SCAN", "program": "dft", "known_error": "These runs use the DFT code's usual PAW data, as the ground state did."}, "notes": ["The gradients are for atoms at rest. Vzz is the tensor's principal value of largest size. A coupling is the size of eQVzz/h, for the isotope's tabulated quadrupole moment Q (Stone, IAEA, INDC(NDS)-0833, 2021).", "Spin–orbit coupling is left out, which can move the gradients at and beside Eu and Ir. In our tests it moved some heavy elements' by next to nothing, and Bi's in Bi₂Se₃ by over half.", "We haven't compared a gradient at Eu with measurement, so the known error doesn't cover it.", "The gradients are those of the magnetic state, whose order, uneven filling of the orbitals or slight distortion can give a site a gradient or an asymmetry that the structure's symmetry forbids. Where it makes a site's atoms differ, the largest is given. An NQR line leaves out the hyperfine field of that order, which would split it.", "The remaining notes are on the crystal's structure and ground state.", "r²SCAN puts Eu's filled 4f levels too high, which narrows the gap of a compound of divalent Eu or closes it, and its volume can be 5% too small.", "r²SCAN can choose the wrong magnetic order in a metal."], "caution": "Some of these results are doubtful; see the notes after them.", "structure": {"cell": {"a": 7.649}, "sites": [["Eu", "6b", 0, 0.5, 0.5], ["Ir", "8c", 0.1324, 0.1324, 0.1324], ["Ge", "8c", 0.3117, 0.3117, 0.3117]], "relaxed_in": "r²SCAN", "starting_structure": "a calculated one from the Materials Project"}, "values": {"sites": {"Eu": {"Vzz_1e21_V_per_m2": -31.6, "asymmetry": 0.0, "isotope": "151Eu", "quadrupole_coupling_size_MHz": 690, "highest_NQR_line_MHz": 207}, "Ir": {"Vzz_1e21_V_per_m2": -3.56, "asymmetry": 0.08, "Vzz_axis": "along ⟨111⟩ (towards a neighbouring Ge)", "isotope": "191Ir", "quadrupole_coupling_size_MHz": 70.3, "highest_NQR_line_MHz": 35.2}, "Ge": {"Vzz_1e21_V_per_m2": -12.4, "asymmetry": 0.0, "isotope": "73Ge", "quadrupole_coupling_size_MHz": 58.6, "highest_NQR_line_MHz": 9.76}}}, "ground_state": {"method": "r²SCAN", "program": "dft", "energy_above_hull_meV_per_atom": 7, "magnetic_order": "antiferromagnetic", "kind_of_order_is_decided_in_this_method": false}, "notes_on_the_results": {"notes": ["Among the atoms of Ir, Vzz lies along 4 different directions.", "By Löwdin's projections in the DFT code, Ir's d orbitals hold 8.06 electrons, and dxy + dx²−y² − (dxz + dyz)/2 − dz² is +0.06, with z along the axis of Vzz. These counts move charge from anions to cations, so they compare only between sites with like neighbours, and to about 0.03 electron. A positive imbalance makes Vzz more positive, but uneven p orbitals, which aren't counted, often outweigh it.", "The gradient at Ir is less sure than the known error says.", "At Eu and Ge, a coarser mesh of k-points may change the gradient by up to a quarter, or by 0.04 × 10²¹ V/m² where it is small.", "The remaining notes are on the crystal's structure and ground state.", "The magnetic order is undecided, since the lowest states are too close to rank with confidence.", "Spin–orbit coupling takes the ground state's density of states at the Fermi level from 0.76 to 1.02 per eV per atom. So large a change may come from a sharp peak, and is then unreliable."]}, "run_times": {"this_property": ["r²SCAN single point with electric field gradients (22 atoms, 500 k-points, spin-polarised): 16 min on 16 vCPUs (Intel Xeon).", "r²SCAN single point with electric field gradients on a coarser k-mesh as a check (22 atoms, 256 k-points, spin-polarised): 8.6 min on 16 vCPUs (Intel Xeon).", "r²SCAN single point (22 atoms, 256 k-points, spin-polarised): 3.8 min on 16 vCPUs (AMD EPYC).", "Together these used 7.5 vCPU-hours."]}}